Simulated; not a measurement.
{"formula": "Mg2V2O7", "space_group": "P-1", "property": "point defect", "of": {"defect": "V on Mg's site", "site": ["Mg", "2i", 0.0738, 0.2869, 0.5832]}, "method": {"name": "r²SCAN supercell at one k-point, searched from several starting structures in PBEsol, relaxed in VASP, given its energies by single points in our DFT code, corrected for its size, and set against HSE06's band edges, with VASP's changes of energy in a larger supercell of 176 atoms", "program": "VASP 6.6.1 for the supercells' structures, with our DFT code for their energies, our DFT code for the band edges and the permittivity, and pydefect 0.10.1 for the correction", "known_error": "This sort of defect wasn't checked systematically, but donors' levels deeper than 0.1 eV were 0.4 eV from measured ones on average, and anion vacancies' 0.6 eV; formation energies were 0.5 eV off for Schottky and Frenkel pairs, nearly all in halides, and a like calculation of neutral oxygen vacancies was 0.8 eV off; those tests had no larger supercell. All those tests but the oxygen vacancies' had VASP's energies for the supercells, and not our DFT code's. The cells weren't relaxed again in our DFT code, which would usually change the energies only slightly. A capture's relaxation and emission peak are more sensitive to that."}, "notes": ["Only the nearest neighbours are listed, so longer bonds may be left out. An element's sites are numbered in the order in which the structure lists them. In such a compound of V, HSE06's gap may be too wide as well as too narrow, and the levels' depths err with it. The edges' error also passes into the formation energies of charged states, and of those with a shallow or localised carrier.", "The remaining notes are on the crystal's structure and ground state.", "A real form can lie above another if it is made at high pressure or temperature. DFT can also misrank two forms, as r²SCAN puts rutile above anatase, and hcp Co above bcc.", "In our tests on thirteen oxides of pentavalent V, the gap in r²SCAN was from 13% narrower than the measured one to 30% wider, and more often wider."], "caution": "Some of these results are doubtful; see the notes after them.", "values": {"host_band_gap_eV": 4.32, "stable_charges": [3, 2, 1, 0], "further_charges_may_be_stable": true, "transition_levels": [{"charges": "+3/+2", "above_valence_band_eV": 1.5, "below_conduction_band_eV": 2.81}, {"charges": "+2/+1", "above_valence_band_eV": 2.61, "below_conduction_band_eV": 1.71}, {"charges": "+1/0", "above_valence_band_eV": 3.19, "below_conduction_band_eV": 1.13}], "formation_energy_with_fermi_level_at_valence_band_top_eV": {"+3": -6.85, "+2": -5.35, "+1": -2.73, "0": 0.45}, "formation_energy_with_fermi_level_in_mid_gap_eV": null, "growth_for_these_energies": {"favours_the_defect": "most", "chemical_potentials_from_elements_at_0_K_eV": {"V": null, "Mg": null}, "in_equilibrium_with": null}, "opposite_growth": {"chemical_potentials_from_elements_at_0_K_eV": {"V": -6.11, "Mg": -5.3}, "in_equilibrium_with": ["O₂ gas at 1000 K and 1 bar", "solid Mg₃V₂O₈ from the Materials Project"], "adds_to_formation_energy_eV": 1.28}, "unpaired_electrons": {"+3": 0, "+2": 1, "+1": 2, "0": 3}, "capture_of_a_carrier": {"charge_before": 1, "captures": "hole", "zero_phonon_line_eV": 2.61, "relaxation_energy_eV": 0.66, "mean_phonon_energy_meV": 78, "huang_rhys_factor": null, "classical_barrier_to_nonradiative_capture_eV": null, "emission_peak_if_radiative_eV": 1.95, "emission_width_at_300_K_eV": 0.56}}, "structure": {"cell": {"a": 4.93, "b": 5.407, "c": 10.593, "alpha": 101.01, "beta": 102.38, "gamma": 98.56}, "sites": [["Mg", "2i", 0.012, 0.2896, 0.084], ["Mg", "2i", 0.0738, 0.2869, 0.5832], ["V", "2i", 0.3575, 0.2905, 0.8634], ["V", "2i", 0.4621, 0.1524, 0.3598], ["O", "2i", 0.1325, 0.4599, 0.7863], ["O", "2i", 0.1925, 0.0784, 0.933], ["O", "2i", 0.2095, 0.0543, 0.4379], ["O", "2i", 0.2642, 0.6147, 0.5402], ["O", "2i", 0.2929, 0.5813, 0.0449], ["O", "2i", 0.317, 0.2636, 0.2345], ["O", "2i", 0.3981, 0.1193, 0.7096]], "relaxed_in": "r²SCAN", "starting_structure": "a measured one from the Crystallography Open Database"}, "ground_state": {"method": "r²SCAN", "program": "our DFT code", "energy_above_hull_meV_per_atom": 9, "magnetic_order": "none"}, "notes_on_the_results": {"notes": ["Charges from +3 to −3 were calculated, in a supercell of 88 atoms whose images lie 10.5 Å apart. There, at one mean-value k-point, away from Γ, VASP relaxed 131 defect structures with PBEsol, and then, with r²SCAN, the best at each charge that the defect held. A relaxation stops, often at its first step in the second functional, once it is predicted to gain under 4 meV more in the first or 8 meV in the second, and that gain is counted. One that runs out of steps may have up to 50 meV left. The size correction (after Kumagai and Oba) uses a static permittivity of 7.6 to 18.7 by axis. Each of two sites of Mg had its own search through the charges. The numbers here are for the site Mg2, on which the defect costs least in r²SCAN, to within 0.05 eV, at a charge of 0.", "Aligned by the mean electrostatic potential, HSE06's valence-band top lies 0.70 eV below r²SCAN's, and its conduction-band bottom 0.55 eV above r²SCAN's, whose gap is 3.07 eV with the supercell's settings. Unless it is said below, a deep level stays put while those edges move, so its depth changes by that edge's shift.", "The formation energies and levels are from single points in our DFT code with r²SCAN, at the same k-point, on the structures that VASP relaxed: the perfect cell's and the defect's at charges of +3, +2, +1, 0, −1 and −3. The elements' energies are our DFT code's too, as the chemical potentials are. The structures, the spins, the orbitals that decide which states count, the changes in the larger supercell and the relaxation that follows a capture are VASP's. So are r²SCAN's own gap and band edges above, and the energy by which the perfect crystal traps a carrier, which therefore compares only roughly with the energies here. Any other structure's energy is VASP's, plus the two codes' difference at the nearest of those charges.", "With r²SCAN, VASP also relaxed the states that are stable or nearly so in a larger supercell, of 176 atoms whose images lie 13.2 Å apart, and corrected them likewise. That changed their energies by −0.09 eV at +3, −0.05 eV at +2, −0.14 eV at +1, −0.01 eV at 0, +0.01 eV at −1 and +0.46 eV at −3. The results include those changes, while the structures, the relaxation that follows a capture and any other state's energy are the first cell's. Counting from the valence-band top, the first cell alone gave (+3/+2) at 1.47 eV; (+2/+1) at 2.70 eV; (+1/0) at 3.05 eV; (0/−3) unsettled at 4.00 eV. A still larger cell might move (+1/0) by up to as much again, either way.", "At a charge of −3 the electron has a wide orbital made of the band's own states, so that electron's energy is counted from the conduction-band bottom, and moves with it from r²SCAN to HSE06.", "At a charge of +3, it has 6 O at 1.76 to 2.03 Å, where Mg had 6 O at 2.06 to 2.27 Å. At a charge of +2, with one unpaired electron and 83% of the atoms' spin on one V, it has 6 O at 1.80 to 2.12 Å, where Mg had 6 O at 2.06 to 2.27 Å. At a charge of +1, with two unpaired electrons and 61% of the atoms' spin on one V, it has 6 O at 1.86 to 2.10 Å, where Mg had 6 O at 2.06 to 2.27 Å. At a charge of 0, with three unpaired electrons and 83% of the atoms' spin on two V, it has 6 O at 1.90 to 2.11 Å, where Mg had 6 O at 2.06 to 2.27 Å. At a charge of −3, with four unpaired electrons and 40% of the atoms' spin on two V, it has 6 O at 1.93 to 2.12 Å, where Mg had 6 O at 2.06 to 2.27 Å.", "At a charge of +1 the defect can capture a hole from the valence-band top, which frees 2.61 eV. The atoms then move, by 1.9 amu^½ Å in mass-weighted distance, and give 0.66 eV to phonons, so the emission peaks at 1.95 eV. Of that relaxation, 0.32 eV is the correction for the cell's size, mostly for the ions' polarisation beyond it. The motion and its forces are only those within the cell. By the forces that set off that motion, the phonons' mean energy is 78 meV. That makes the band 0.54 eV wide at half its height in the cold, and 0.56 eV at 300 K. The classical barrier to capture and the Huang–Rhys factor are too sensitive to the small forces that were left on the initial structure to be given. Any error in HSE06's gap passes into these energies. Stiff modes rule the phonons' mean energy, so a Huang–Rhys factor made from it would be a lower bound. This isn't the light of a transition within V's own d or f shells, which wasn't calculated. The hole is taken from its band's edge, though by this method it first traps itself in this crystal, by 0.74 eV, which would lower the zero-phonon line by as much. In our tests in GaN, this method's emission peaks were 0.15 to 0.9 eV too low.", "At a charge of −2 at least one starting structure didn't settle, or rearranged the whole cell, and is left out. Where V has a partly filled d or f shell, its levels are less sure, since r²SCAN misplaces such a shell.", "The levels on the other site are only for information, and are from r²SCAN's energies in the first supercell, counted from HSE06's valence-band top. On Mg1 it costs 0.15 eV more in mid-gap, and has (+3/+2) at 1.51 eV; (+2/+1) at 2.44 eV; (+1/0) at 3.17 eV; (0/−1) at 3.51 eV; (−1/−2) at 3.56 eV.", "These further numbers aren't settled. By r²SCAN's own states, at +3, +2, +1, 0, −1 and −3, (0/−3) lies 0.16 eV below the conduction-band bottom. A carrier in a wide orbital is counted from its band edge there, and moves with it from r²SCAN to HSE06. The energy of so spread an electron depends on the cell. At its one k-point, the perfect crystal's lowest empty level lies 0.00 eV above the conduction-band bottom.", "The energy at a charge of −3 turns on whether one of its orbitals shifts with a band edge from r²SCAN to HSE06, so neither that nor its levels are settled. Whether a charge more negative than 0 is stable isn't known, since that turns on an energy that this method can't give.", "These numbers aren't settled, and are only for information. Counted from the valence-band top, the runs put the level (0/−3) at 4.15 eV.", "O₂ is taken as no richer than at 1000 K and 1 bar, and all else is at 0 K. With the Fermi level near enough to the valence-band top its energy is below zero, so it would form until it had pushed the Fermi level back.", "A further or more stable competing phase may rule out the chemical potentials that this study found for its formation energies, so those potentials aren't given. That would shift all its formation energies alike, by up to some tenths of an eV, so some of them aren't given. The transition levels don't depend on the chemical potentials.", "The remaining notes are on the crystal's structure and ground state.", "The crystal lies 9 meV per atom above another structure of this formula, a measured one (COD 9009746) in space group P2_1/c."]}, "run_times": {"this_property": ["Our DFT code, r²SCAN single point, 8 runs: from 23 s (22 atoms, 40 k-points) to 2.5 min (88 atoms, 1 k-point, spin-polarised, charged cell) on 4 vCPUs (Intel Xeon), summing to 12 min.", "Our DFT code, HSE06 single point with band energies (22 atoms, 24 k-points, bands at 5 k-points): 97 s on 16 vCPUs (AMD EPYC).", "Our DFT code, r²SCAN single point with band energies (22 atoms, 84 k-points, bands at 4 k-points): 7 s on 16 vCPUs (AMD EPYC).", "Our DFT code, r²SCAN DFPT Γ-point phonons, permittivity and Born charges with their ground state (22 atoms, 40 k-points, further k-points of its own for the field's response): 5 s on one H100 GPU.", "pydefect, finite-size charge corrections, 145 runs: 2 to 4 s each on 4 vCPUs, summing to 5.8 min.", "Its runs, timed or not, include those on the perfect crystal, and any on an element, but not those behind its hull of competing phases."]}}